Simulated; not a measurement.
{"series": "A film of a wurtzite-type crystal (0001), 8 cation planes thick, at the polar bulk's lattice, between Ti-ended TiC(111) electrodes", "what_changes": "the film", "about": "These values are gathered from the members' own records, and the series may have further members that aren't given here. A pair of members is compared in the methods that have both. The methods disagree on it if two put it in opposite orders, each by more than any stated margin, and it's otherwise too close to tell if one is within that margin. Signs are counted likewise. A percentage is null where the mean size is within the margin. Agreement between methods doesn't show that they're right.", "quantities": [{"quantity": "the electron barrier with the polarisation pointing away from the electrode, where HSE06 was also run in the whole stack, in eV", "methods_and_checks": ["Each is a shorted, periodic stack at 0 K, relaxed in r²SCAN+rVV10 in VASP from one domain, with interfaces that the learned potential PET-MAD proposed. The other methods are single points on that structure. The electrodes are strained onto the film, by amounts and in cells that can differ between members. An alloy is one ordered arrangement. A stack with an electrode of pure Fe, Co or Ni has collinear spin, and any other has no spin, even if it's magnetic. A barrier is the distance from the Fermi level to the film's band edge, extrapolated to its outermost cations along the straight line of the electrostatic potential at its middle's atoms, whose slope is the field. In a polar (001) fluorite that line is fitted with a tail from each face, which falls to 31% a plane, so its field is the one that the middle would have without the faces' distortions. The values with HSE06's edges are r²SCAN+rVV10's, moved by HSE06's shift of the edge in the film's bulk, so for one bulk their changes are r²SCAN+rVV10's own. These ideal interfaces miss our marks against measured ones, which are rough, oxidised and full of defects. Our 52 barriers with HSE06's edges are a mean of 0.6 eV (28%) off, counting three that we couldn't calculate as wholly wrong, and their changes between electrodes 0.47 eV (94%), with 71% of signs right. In GaN the Fermi level always came out too near the valence band, by up to 1.2 eV. In our own tests, HSE06 in the whole stack differed from its edges alone by a mean of 0.15 eV, and by up to 0.7 (25%). An electrode twice as thick moved two stacks' barriers by up to 0.07 eV (3%), and Quantum ESPRESSO matched VASP's PBEsol barriers to a mean of 0.01 eV (under 1%). Faces of nearly the same energy can have very different barriers, and the search can miss a lower one. Between HfO₂, Hf₀.₅Zr₀.₅O₂ and ZrO₂ on one electrode, beyond the usual shift between those films, 30% of the barriers differed by over 0.25 eV (14% of their mean), and the worst by 2.5 eV, which can reverse the change on switching. So such a difference may come from the face that was found, and not from the film or electrode."], "members": [{"member": "AlN", "note": "Its cell has 8 Å², with an electrode strained by up to 2%. The film is reconstructed at the face that the polarisation points towards, which can move a barrier by several tenths of an eV.", "HSE06's edges on r²SCAN+rVV10's line-up": 2.14, "HSE06 in the whole stack": 2.15}, {"member": "Al₀.₆₇Sc₀.₃₃N", "note": "Its cell has 28 Å², with an electrode strained by up to 7%. It has doubts on spin and carriers that may spill into the film in r²SCAN+rVV10.", "HSE06's edges on r²SCAN+rVV10's line-up": 0.99, "HSE06 in the whole stack": 1.02}], "agreement": {"margin": 0.05, "HSE06 in the whole stack against HSE06's edges on r²SCAN+rVV10's line-up": {"on_each_member's_sign": {"agree": 2, "disagree": 0}, "on_each_pair's_order": {"agree": 1, "disagree": 0}, "mean_difference": 0.02, "mean_absolute_difference_as_percent_of_the_mean_size": 1.3, "mean_absolute_difference_in_changes_between_members_as_percent_of_their_mean_size": 1.7}}}, {"quantity": "the electron barrier with the polarisation pointing towards the electrode, where HSE06 was also run in the whole stack, in eV", "methods_and_checks": ["Each is a shorted, periodic stack at 0 K, relaxed in r²SCAN+rVV10 in VASP from one domain, with interfaces that the learned potential PET-MAD proposed. The other methods are single points on that structure. The electrodes are strained onto the film, by amounts and in cells that can differ between members. An alloy is one ordered arrangement. A stack with an electrode of pure Fe, Co or Ni has collinear spin, and any other has no spin, even if it's magnetic. A barrier is the distance from the Fermi level to the film's band edge, extrapolated to its outermost cations along the straight line of the electrostatic potential at its middle's atoms, whose slope is the field. In a polar (001) fluorite that line is fitted with a tail from each face, which falls to 31% a plane, so its field is the one that the middle would have without the faces' distortions. The values with HSE06's edges are r²SCAN+rVV10's, moved by HSE06's shift of the edge in the film's bulk, so for one bulk their changes are r²SCAN+rVV10's own. These ideal interfaces miss our marks against measured ones, which are rough, oxidised and full of defects. Our 52 barriers with HSE06's edges are a mean of 0.6 eV (28%) off, counting three that we couldn't calculate as wholly wrong, and their changes between electrodes 0.47 eV (94%), with 71% of signs right. In GaN the Fermi level always came out too near the valence band, by up to 1.2 eV. In our own tests, HSE06 in the whole stack differed from its edges alone by a mean of 0.15 eV, and by up to 0.7 (25%). An electrode twice as thick moved two stacks' barriers by up to 0.07 eV (3%), and Quantum ESPRESSO matched VASP's PBEsol barriers to a mean of 0.01 eV (under 1%). Faces of nearly the same energy can have very different barriers, and the search can miss a lower one. Between HfO₂, Hf₀.₅Zr₀.₅O₂ and ZrO₂ on one electrode, beyond the usual shift between those films, 30% of the barriers differed by over 0.25 eV (14% of their mean), and the worst by 2.5 eV, which can reverse the change on switching. So such a difference may come from the face that was found, and not from the film or electrode."], "members": [{"member": "AlN", "note": "Its cell has 8 Å², with an electrode strained by up to 2%. The film is reconstructed at the face that the polarisation points towards, which can move a barrier by several tenths of an eV.", "HSE06's edges on r²SCAN+rVV10's line-up": 2.96, "HSE06 in the whole stack": 3.06}, {"member": "Al₀.₆₇Sc₀.₃₃N", "note": "Its cell has 28 Å², with an electrode strained by up to 7%. It has doubts on spin and carriers that may spill into the film in r²SCAN+rVV10."}]}, {"quantity": "the electron barrier at the top electrode, with the polarisation pointing towards it, with HSE06's band edges, in eV", "methods_and_checks": ["Each is a shorted, periodic stack at 0 K, relaxed in r²SCAN+rVV10 in VASP from one domain, with interfaces that the learned potential PET-MAD proposed. The other methods are single points on that structure. The electrodes are strained onto the film, by amounts and in cells that can differ between members. An alloy is one ordered arrangement. A stack with an electrode of pure Fe, Co or Ni has collinear spin, and any other has no spin, even if it's magnetic. A barrier is the distance from the Fermi level to the film's band edge, extrapolated to its outermost cations along the straight line of the electrostatic potential at its middle's atoms, whose slope is the field. In a polar (001) fluorite that line is fitted with a tail from each face, which falls to 31% a plane, so its field is the one that the middle would have without the faces' distortions. The values with HSE06's edges are r²SCAN+rVV10's, moved by HSE06's shift of the edge in the film's bulk, so for one bulk their changes are r²SCAN+rVV10's own. These ideal interfaces miss our marks against measured ones, which are rough, oxidised and full of defects. Our 52 barriers with HSE06's edges are a mean of 0.6 eV (28%) off, counting three that we couldn't calculate as wholly wrong, and their changes between electrodes 0.47 eV (94%), with 71% of signs right. In GaN the Fermi level always came out too near the valence band, by up to 1.2 eV. In our own tests, HSE06 in the whole stack differed from its edges alone by a mean of 0.15 eV, and by up to 0.7 (25%). An electrode twice as thick moved two stacks' barriers by up to 0.07 eV (3%), and Quantum ESPRESSO matched VASP's PBEsol barriers to a mean of 0.01 eV (under 1%). Faces of nearly the same energy can have very different barriers, and the search can miss a lower one. Between HfO₂, Hf₀.₅Zr₀.₅O₂ and ZrO₂ on one electrode, beyond the usual shift between those films, 30% of the barriers differed by over 0.25 eV (14% of their mean), and the worst by 2.5 eV, which can reverse the change on switching. So such a difference may come from the face that was found, and not from the film or electrode."], "members": [{"member": "AlN", "note": "Its cell has 8 Å², with an electrode strained by up to 2%. The film is reconstructed at the face that the polarisation points towards, which can move a barrier by several tenths of an eV.", "HSE06's edges on r²SCAN+rVV10's line-up": 2.96}, {"member": "Al₀.₆₇Sc₀.₃₃N", "note": "Its cell has 28 Å², with an electrode strained by up to 7%. It has doubts on spin and carriers that may spill into the film in r²SCAN+rVV10."}, {"member": "GaN", "note": "Its cell has 9 Å², with an electrode strained by up to 4%. The film is reconstructed at the face that the polarisation points towards, which can move a barrier by several tenths of an eV. It has doubts on carriers that may spill into the film in r²SCAN+rVV10.", "HSE06's edges on r²SCAN+rVV10's line-up": 1.31}, {"member": "Ga₀.₆₇Sc₀.₃₃N", "note": "Its cell has 28 Å², with an electrode strained by up to 6%. The film is reconstructed at the face that the polarisation points towards, which can move a barrier by several tenths of an eV. It has doubts on a rough line-up. ", "HSE06's edges on r²SCAN+rVV10's line-up": 1.0}, {"member": "ZnO", "note": "Its cell has 9 Å², with an electrode strained by up to 6%. The film is reconstructed at the face that the polarisation points towards, which can move a barrier by several tenths of an eV. It has doubts on the k-mesh and carriers that may spill into the film in r²SCAN+rVV10. ", "HSE06's edges on r²SCAN+rVV10's line-up": 0.85}, {"member": "Zn₀.₆₇Mg₀.₃₃O", "note": "Its cell has 27 Å², with an electrode strained by up to 6%. ", "HSE06's edges on r²SCAN+rVV10's line-up": 0.66}]}, {"quantity": "the electron barrier at the top electrode, with the polarisation pointing towards it, in eV", "methods_and_checks": ["Each is a shorted, periodic stack at 0 K, relaxed in r²SCAN+rVV10 in VASP from one domain, with interfaces that the learned potential PET-MAD proposed. The other methods are single points on that structure. The electrodes are strained onto the film, by amounts and in cells that can differ between members. An alloy is one ordered arrangement. A stack with an electrode of pure Fe, Co or Ni has collinear spin, and any other has no spin, even if it's magnetic. A barrier is the distance from the Fermi level to the film's band edge, extrapolated to its outermost cations along the straight line of the electrostatic potential at its middle's atoms, whose slope is the field. In a polar (001) fluorite that line is fitted with a tail from each face, which falls to 31% a plane, so its field is the one that the middle would have without the faces' distortions. These ideal interfaces miss our marks against measured ones, which are rough, oxidised and full of defects. Our 52 barriers with HSE06's edges are a mean of 0.6 eV (28%) off, counting three that we couldn't calculate as wholly wrong, and their changes between electrodes 0.47 eV (94%), with 71% of signs right. In GaN the Fermi level always came out too near the valence band, by up to 1.2 eV. In our own tests, HSE06 in the whole stack differed from its edges alone by a mean of 0.15 eV, and by up to 0.7 (25%). An electrode twice as thick moved two stacks' barriers by up to 0.07 eV (3%), and Quantum ESPRESSO matched VASP's PBEsol barriers to a mean of 0.01 eV (under 1%). Faces of nearly the same energy can have very different barriers, and the search can miss a lower one. Between HfO₂, Hf₀.₅Zr₀.₅O₂ and ZrO₂ on one electrode, beyond the usual shift between those films, 30% of the barriers differed by over 0.25 eV (14% of their mean), and the worst by 2.5 eV, which can reverse the change on switching. So such a difference may come from the face that was found, and not from the film or electrode."]}, {"quantity": "the electron barrier at the top electrode, with the polarisation pointing away from it, with HSE06's band edges, in eV", "methods_and_checks": ["Each is a shorted, periodic stack at 0 K, relaxed in r²SCAN+rVV10 in VASP from one domain, with interfaces that the learned potential PET-MAD proposed. The other methods are single points on that structure. The electrodes are strained onto the film, by amounts and in cells that can differ between members. An alloy is one ordered arrangement. A stack with an electrode of pure Fe, Co or Ni has collinear spin, and any other has no spin, even if it's magnetic. A barrier is the distance from the Fermi level to the film's band edge, extrapolated to its outermost cations along the straight line of the electrostatic potential at its middle's atoms, whose slope is the field. In a polar (001) fluorite that line is fitted with a tail from each face, which falls to 31% a plane, so its field is the one that the middle would have without the faces' distortions. The values with HSE06's edges are r²SCAN+rVV10's, moved by HSE06's shift of the edge in the film's bulk, so for one bulk their changes are r²SCAN+rVV10's own. These ideal interfaces miss our marks against measured ones, which are rough, oxidised and full of defects. Our 52 barriers with HSE06's edges are a mean of 0.6 eV (28%) off, counting three that we couldn't calculate as wholly wrong, and their changes between electrodes 0.47 eV (94%), with 71% of signs right. In GaN the Fermi level always came out too near the valence band, by up to 1.2 eV. In our own tests, HSE06 in the whole stack differed from its edges alone by a mean of 0.15 eV, and by up to 0.7 (25%). An electrode twice as thick moved two stacks' barriers by up to 0.07 eV (3%), and Quantum ESPRESSO matched VASP's PBEsol barriers to a mean of 0.01 eV (under 1%). Faces of nearly the same energy can have very different barriers, and the search can miss a lower one. Between HfO₂, Hf₀.₅Zr₀.₅O₂ and ZrO₂ on one electrode, beyond the usual shift between those films, 30% of the barriers differed by over 0.25 eV (14% of their mean), and the worst by 2.5 eV, which can reverse the change on switching. So such a difference may come from the face that was found, and not from the film or electrode."]}, {"quantity": "the electron barrier at the top electrode, with the polarisation pointing away from it, in eV", "methods_and_checks": ["Each is a shorted, periodic stack at 0 K, relaxed in r²SCAN+rVV10 in VASP from one domain, with interfaces that the learned potential PET-MAD proposed. The other methods are single points on that structure. The electrodes are strained onto the film, by amounts and in cells that can differ between members. An alloy is one ordered arrangement. A stack with an electrode of pure Fe, Co or Ni has collinear spin, and any other has no spin, even if it's magnetic. A barrier is the distance from the Fermi level to the film's band edge, extrapolated to its outermost cations along the straight line of the electrostatic potential at its middle's atoms, whose slope is the field. In a polar (001) fluorite that line is fitted with a tail from each face, which falls to 31% a plane, so its field is the one that the middle would have without the faces' distortions. These ideal interfaces miss our marks against measured ones, which are rough, oxidised and full of defects. Our 52 barriers with HSE06's edges are a mean of 0.6 eV (28%) off, counting three that we couldn't calculate as wholly wrong, and their changes between electrodes 0.47 eV (94%), with 71% of signs right. In GaN the Fermi level always came out too near the valence band, by up to 1.2 eV. In our own tests, HSE06 in the whole stack differed from its edges alone by a mean of 0.15 eV, and by up to 0.7 (25%). An electrode twice as thick moved two stacks' barriers by up to 0.07 eV (3%), and Quantum ESPRESSO matched VASP's PBEsol barriers to a mean of 0.01 eV (under 1%). Faces of nearly the same energy can have very different barriers, and the search can miss a lower one. Between HfO₂, Hf₀.₅Zr₀.₅O₂ and ZrO₂ on one electrode, beyond the usual shift between those films, 30% of the barriers differed by over 0.25 eV (14% of their mean), and the worst by 2.5 eV, which can reverse the change on switching. So such a difference may come from the face that was found, and not from the film or electrode."]}, {"quantity": "the upward polarisation in the film's middle, as a share of the bulk's at the same strain, after relaxing from the upward state", "methods_and_checks": ["Each is a shorted, periodic stack at 0 K, relaxed in r²SCAN+rVV10 in VASP from one domain, with interfaces that the learned potential PET-MAD proposed. The other methods are single points on that structure. The electrodes are strained onto the film, by amounts and in cells that can differ between members. An alloy is one ordered arrangement. A stack with an electrode of pure Fe, Co or Ni has collinear spin, and any other has no spin, even if it's magnetic. The barriers' changes on switching also miss our mark. Eight are a mean of 0.7 eV (130%) from measured ones, which is worse than guessing no change. SrRuO₃'s screening length on BaTiO₃ is 2.1 and 3.4 times two measured ones. An electrode twice as thick moved two stacks' changes by 0.05 eV (14 and 10%). Faces of nearly the same energy can have very different barriers, and the search can miss a lower one. Between HfO₂, Hf₀.₅Zr₀.₅O₂ and ZrO₂ on one electrode, beyond the usual shift between those films, 30% of the barriers differed by over 0.25 eV (14% of their mean), and the worst by 2.5 eV, which can reverse the change on switching. So such a difference may come from the face that was found, and not from the film or electrode."], "members": [{"member": "AlN", "note": "Its cell has 8 Å², with an electrode strained by up to 2%. The film is reconstructed at the face that the polarisation points towards, which can move a barrier by several tenths of an eV.", "r²SCAN+rVV10": 1.01}, {"member": "Al₀.₆₇Sc₀.₃₃N", "note": "Its cell has 28 Å², with an electrode strained by up to 7%. It has doubts on spin and carriers that may spill into the film in r²SCAN+rVV10.", "r²SCAN+rVV10": 0.98}, {"member": "GaN", "note": "Its cell has 9 Å², with an electrode strained by up to 4%. The film is reconstructed at the face that the polarisation points towards, which can move a barrier by several tenths of an eV. It has doubts on carriers that may spill into the film in r²SCAN+rVV10.", "r²SCAN+rVV10": 1.02}, {"member": "Ga₀.₆₇Sc₀.₃₃N", "note": "Its cell has 28 Å², with an electrode strained by up to 6%. The film is reconstructed at the face that the polarisation points towards, which can move a barrier by several tenths of an eV. It has doubts on a rough line-up. ", "r²SCAN+rVV10": 0.99}, {"member": "ZnO", "note": "Its cell has 9 Å², with an electrode strained by up to 6%. The film is reconstructed at the face that the polarisation points towards, which can move a barrier by several tenths of an eV. It has doubts on the k-mesh and carriers that may spill into the film in r²SCAN+rVV10. ", "r²SCAN+rVV10": 1.06}, {"member": "Zn₀.₆₇Mg₀.₃₃O", "note": "Its cell has 27 Å², with an electrode strained by up to 6%. ", "r²SCAN+rVV10": 1.04}]}, {"quantity": "the top electrode's electron barrier with the polarisation pointing away from it, less that with it pointing towards it, in eV", "methods_and_checks": ["Each is a shorted, periodic stack at 0 K, relaxed in r²SCAN+rVV10 in VASP from one domain, with interfaces that the learned potential PET-MAD proposed. The other methods are single points on that structure. The electrodes are strained onto the film, by amounts and in cells that can differ between members. An alloy is one ordered arrangement. A stack with an electrode of pure Fe, Co or Ni has collinear spin, and any other has no spin, even if it's magnetic. A barrier is the distance from the Fermi level to the film's band edge, extrapolated to its outermost cations along the straight line of the electrostatic potential at its middle's atoms, whose slope is the field. In a polar (001) fluorite that line is fitted with a tail from each face, which falls to 31% a plane, so its field is the one that the middle would have without the faces' distortions. A cubic electrode on a perovskite starts from one registry in both polarities, and otherwise each polarity has its own lowest interfaces. A change in their bonding can outweigh the imperfect screening, and reverse the sign. The barriers' changes on switching also miss our mark. Eight are a mean of 0.7 eV (130%) from measured ones, which is worse than guessing no change. SrRuO₃'s screening length on BaTiO₃ is 2.1 and 3.4 times two measured ones. An electrode twice as thick moved two stacks' changes by 0.05 eV (14 and 10%). Faces of nearly the same energy can have very different barriers, and the search can miss a lower one. Between HfO₂, Hf₀.₅Zr₀.₅O₂ and ZrO₂ on one electrode, beyond the usual shift between those films, 30% of the barriers differed by over 0.25 eV (14% of their mean), and the worst by 2.5 eV, which can reverse the change on switching. So such a difference may come from the face that was found, and not from the film or electrode."], "members": [{"member": "AlN", "note": "Its cell has 8 Å², with an electrode strained by up to 2%. The film is reconstructed at the face that the polarisation points towards, which can move a barrier by several tenths of an eV.", "r²SCAN+rVV10": -0.82, "PBEsol": -0.73, "LDA": -0.7, "RPBE": -0.76, "TASK": -0.97}, {"member": "Al₀.₆₇Sc₀.₃₃N", "note": "Its cell has 28 Å², with an electrode strained by up to 7%. It has doubts on spin and carriers that may spill into the film in r²SCAN+rVV10.", "r²SCAN+rVV10": 0.46, "PBEsol": 0.37, "LDA": 0.36, "RPBE": 0.4, "TASK": 0.55}, {"member": "GaN", "note": "Its cell has 9 Å², with an electrode strained by up to 4%. The film is reconstructed at the face that the polarisation points towards, which can move a barrier by several tenths of an eV. It has doubts on carriers that may spill into the film in r²SCAN+rVV10.", "r²SCAN+rVV10": -0.94, "PBEsol": -0.8, "LDA": -0.79, "RPBE": -0.84}, {"member": "Ga₀.₆₇Sc₀.₃₃N", "note": "Its cell has 28 Å², with an electrode strained by up to 6%. The film is reconstructed at the face that the polarisation points towards, which can move a barrier by several tenths of an eV. It has doubts on a rough line-up. "}, {"member": "ZnO", "note": "Its cell has 9 Å², with an electrode strained by up to 6%. The film is reconstructed at the face that the polarisation points towards, which can move a barrier by several tenths of an eV. It has doubts on the k-mesh and carriers that may spill into the film in r²SCAN+rVV10. ", "r²SCAN+rVV10": -1.63, "PBEsol": -1.37, "LDA": -1.38, "RPBE": -1.42}, {"member": "Zn₀.₆₇Mg₀.₃₃O", "note": "Its cell has 27 Å², with an electrode strained by up to 6%. ", "r²SCAN+rVV10": -1.26, "PBEsol": -0.97, "LDA": -0.97, "RPBE": -1.05}]}, {"quantity": "the top electrode's effective screening length, in Å", "methods_and_checks": ["Each is a shorted, periodic stack at 0 K, relaxed in r²SCAN+rVV10 in VASP from one domain, with interfaces that the learned potential PET-MAD proposed. The other methods are single points on that structure. The electrodes are strained onto the film, by amounts and in cells that can differ between members. An alloy is one ordered arrangement. A stack with an electrode of pure Fe, Co or Ni has collinear spin, and any other has no spin, even if it's magnetic. A barrier is the distance from the Fermi level to the film's band edge, extrapolated to its outermost cations along the straight line of the electrostatic potential at its middle's atoms, whose slope is the field. In a polar (001) fluorite that line is fitted with a tail from each face, which falls to 31% a plane, so its field is the one that the middle would have without the faces' distortions. The effective screening length is ε₀ times the barrier's change on switching, over the displacement field's. A cubic electrode on a perovskite starts from one registry in both polarities, and otherwise each polarity has its own lowest interfaces. A change in their bonding can outweigh the imperfect screening, and reverse the sign. The barriers' changes on switching also miss our mark. Eight are a mean of 0.7 eV (130%) from measured ones, which is worse than guessing no change. SrRuO₃'s screening length on BaTiO₃ is 2.1 and 3.4 times two measured ones. An electrode twice as thick moved two stacks' changes by 0.05 eV (14 and 10%). Faces of nearly the same energy can have very different barriers, and the search can miss a lower one. Between HfO₂, Hf₀.₅Zr₀.₅O₂ and ZrO₂ on one electrode, beyond the usual shift between those films, 30% of the barriers differed by over 0.25 eV (14% of their mean), and the worst by 2.5 eV, which can reverse the change on switching. So such a difference may come from the face that was found, and not from the film or electrode."], "members": [{"member": "AlN", "note": "Its cell has 8 Å², with an electrode strained by up to 2%. The film is reconstructed at the face that the polarisation points towards, which can move a barrier by several tenths of an eV.", "r²SCAN+rVV10": -0.026}, {"member": "Al₀.₆₇Sc₀.₃₃N", "note": "Its cell has 28 Å², with an electrode strained by up to 7%. It has doubts on spin and carriers that may spill into the film in r²SCAN+rVV10.", "r²SCAN+rVV10": 0.02}, {"member": "GaN", "note": "Its cell has 9 Å², with an electrode strained by up to 4%. The film is reconstructed at the face that the polarisation points towards, which can move a barrier by several tenths of an eV. It has doubts on carriers that may spill into the film in r²SCAN+rVV10.", "r²SCAN+rVV10": -0.03}, {"member": "Ga₀.₆₇Sc₀.₃₃N", "note": "Its cell has 28 Å², with an electrode strained by up to 6%. The film is reconstructed at the face that the polarisation points towards, which can move a barrier by several tenths of an eV. It has doubts on a rough line-up. "}, {"member": "ZnO", "note": "Its cell has 9 Å², with an electrode strained by up to 6%. The film is reconstructed at the face that the polarisation points towards, which can move a barrier by several tenths of an eV. It has doubts on the k-mesh and carriers that may spill into the film in r²SCAN+rVV10. ", "r²SCAN+rVV10": -0.077}, {"member": "Zn₀.₆₇Mg₀.₃₃O", "note": "Its cell has 27 Å², with an electrode strained by up to 6%. ", "r²SCAN+rVV10": -0.063}]}, {"quantity": "the field along the polarisation, in MV/cm", "methods_and_checks": ["Each is a shorted, periodic stack at 0 K, relaxed in r²SCAN+rVV10 in VASP from one domain, with interfaces that the learned potential PET-MAD proposed. The other methods are single points on that structure. The electrodes are strained onto the film, by amounts and in cells that can differ between members. An alloy is one ordered arrangement. A stack with an electrode of pure Fe, Co or Ni has collinear spin, and any other has no spin, even if it's magnetic. A barrier is the distance from the Fermi level to the film's band edge, extrapolated to its outermost cations along the straight line of the electrostatic potential at its middle's atoms, whose slope is the field. In a polar (001) fluorite that line is fitted with a tail from each face, which falls to 31% a plane, so its field is the one that the middle would have without the faces' distortions. A cubic electrode on a perovskite starts from one registry in both polarities, and otherwise each polarity has its own lowest interfaces. A change in their bonding can outweigh the imperfect screening, and reverse the sign. The barriers' changes on switching also miss our mark. Eight are a mean of 0.7 eV (130%) from measured ones, which is worse than guessing no change. SrRuO₃'s screening length on BaTiO₃ is 2.1 and 3.4 times two measured ones. An electrode twice as thick moved two stacks' changes by 0.05 eV (14 and 10%). Faces of nearly the same energy can have very different barriers, and the search can miss a lower one. Between HfO₂, Hf₀.₅Zr₀.₅O₂ and ZrO₂ on one electrode, beyond the usual shift between those films, 30% of the barriers differed by over 0.25 eV (14% of their mean), and the worst by 2.5 eV, which can reverse the change on switching. So such a difference may come from the face that was found, and not from the film or electrode."], "members": [{"member": "AlN", "note": "Its cell has 8 Å², with an electrode strained by up to 2%. The film is reconstructed at the face that the polarisation points towards, which can move a barrier by several tenths of an eV.", "r²SCAN+rVV10": 4.68, "PBEsol": 4.15, "LDA": 3.98, "RPBE": 4.36, "TASK": 5.58}, {"member": "Al₀.₆₇Sc₀.₃₃N", "note": "Its cell has 28 Å², with an electrode strained by up to 7%. It has doubts on spin and carriers that may spill into the film in r²SCAN+rVV10.", "r²SCAN+rVV10": -2.65, "PBEsol": -2.15, "LDA": -2.09, "RPBE": -2.34, "TASK": -3.2}, {"member": "GaN", "note": "Its cell has 9 Å², with an electrode strained by up to 4%. The film is reconstructed at the face that the polarisation points towards, which can move a barrier by several tenths of an eV. It has doubts on carriers that may spill into the film in r²SCAN+rVV10.", "r²SCAN+rVV10": 5.2, "PBEsol": 4.42, "LDA": 4.4, "RPBE": 4.64}, {"member": "Ga₀.₆₇Sc₀.₃₃N", "note": "Its cell has 28 Å², with an electrode strained by up to 6%. The film is reconstructed at the face that the polarisation points towards, which can move a barrier by several tenths of an eV. It has doubts on a rough line-up. "}, {"member": "ZnO", "note": "Its cell has 9 Å², with an electrode strained by up to 6%. The film is reconstructed at the face that the polarisation points towards, which can move a barrier by several tenths of an eV. It has doubts on the k-mesh and carriers that may spill into the film in r²SCAN+rVV10. ", "r²SCAN+rVV10": 9.21, "PBEsol": 7.74, "LDA": 7.76, "RPBE": 8.04}, {"member": "Zn₀.₆₇Mg₀.₃₃O", "note": "Its cell has 27 Å², with an electrode strained by up to 6%. ", "r²SCAN+rVV10": 7.06, "PBEsol": 5.46, "LDA": 5.45, "RPBE": 5.92}]}]}